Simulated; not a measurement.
{"formula": "ThP", "space_group": "Fm-3m", "property": "phonon-limited electrical resistivity", "method": {"name": "Harmonic phonons and their coupling to the electrons by linear response in r²SCAN, without spin–orbit coupling, and then the Boltzmann equation, whose result our own script scales to the converged plasma energy", "program": "dft", "known_error": "In our tests it gave 0.35 to 1.6 times the measured resistivities of 37 compounds, and typically 0.85 times."}, "notes": ["The mesh of phonons stands for a supercell 17 Å wide. The electrons' smearing of 0.4 eV, with which the phonons were calculated, can hide a weak charge-density wave. For the sums over the Fermi surface, the phonons and their coupling were interpolated onto a much denser mesh.", "The wire is a square one along an edge of the cubic cell, whose walls scatter every electron diffusely. Wires in other directions may differ: in our two tests on cubic metals, they gave up to 7% more in NiAl, and about twice as much in ReO₃.", "Spin–orbit coupling is left out, which may matter with Th.", "In our tests on 20 superconductors, λ in r²SCAN was typically 1.5 times the value inferred from experiment."], "caution": "Some of these results are doubtful; see the notes after them.", "values": {"resistivity_300K_microohm_cm": 14, "resistivity_rise_300K_percent_per_K": 0.36, "resistivity_77K_microohm_cm": 2.3, "resistivity_of_8nm_wire_along_best_of_three_axes_300K_microohm_cm": 24, "current_weighted_mean_free_path_300K_nm": 8.6, "drude_lifetime_300K_fs": 11, "electronic_thermal_conductivity_by_wiedemann_franz_300K_W_per_m_K": 52, "plasma_energy_eV": 5.7, "root_mean_square_fermi_speed_1e6_m_per_s": 0.68, "states_of_both_spins_at_fermi_level_per_eV_per_atom": 0.68, "electron_phonon_coupling_lambda": 0.37, "transport_electron_phonon_coupling": 0.43, "phonon_energy_below_which_half_of_the_transport_coupling_lies_meV": 12, "phonon_energy_below_which_half_of_the_resistivity_at_77K_lies_meV": 12}, "measured": ["Measured: resistivity 34 μΩ cm (rocksalt, 293 K, specimen not of high purity or density)."], "structure": {"cell": {"a": 5.869}, "sites": [["Th", "4a", 0, 0, 0], ["P", "4b", 0.5, 0.5, 0.5]], "relaxed_in": "r²SCAN", "starting_structure": "a measured one from the Crystallography Open Database"}, "ground_state": {"method": "r²SCAN", "program": "dft", "energy_above_hull_meV_per_atom": 0, "magnetic_order": "none"}, "notes_on_the_results": {"notes": ["The density of states is averaged over much less than 0.1 eV, and a mean over that range differs from it.", "In μΩ cm, the resistivity is 1207 times the transport coupling, λ_tr, over the square of the plasma energy in eV, times 0.95 for how fully 300 K excites the phonons, and times 0.92 for the rest: the current favours the states that scatter least, and the bands change within kT of the Fermi level. The rise with temperature and the value at 77 K are by Ziman's formula, which at 77 K lay 10 to 80% above the full Boltzmann equation in our tests.", "The mean free path isn't scaled to the converged plasma energy, and its convergence with the mesh for the Fermi surface wasn't checked. With an eighth of the points on the mesh for the Fermi surface, the resistivity comes out within 1%, and the wire's differs by 1%. The full mesh's density of states is within 3% of the converged one. The phonons' own mesh wasn't refined."]}, "run_times": {"this_property": ["r²SCAN single point (2 atoms, 6×6×6 k-mesh): 3 s on 4 vCPUs (AMD EPYC 9R45).", "r²SCAN relaxation, 2 runs (2 atoms): 9 s (16×16×16 k-mesh, 2 steps) and 10 s (12×12×12 k-mesh, 3 steps) on 4 vCPUs.", "r²SCAN DFPT electron–phonon coupling with its ground state, Boltzmann resistivity and Eliashberg equations (2 atoms, 12×12×12 k-mesh, 4×4×4 q-mesh, 28×28×28 fine k- and q-mesh): 3.0 min on 16 vCPUs (Intel Xeon).", "Together these used 49 vCPU-minutes."]}}